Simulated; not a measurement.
{"formula": "HfCuAu", "space_group": "P4/mmm", "property": "magnetic moments under pressure", "method": {"name": "r²SCAN, from cells of slightly less and more volume with the shape and atoms relaxed, at 0 K", "program": "dft", "known_error": "In our tests of r²SCAN on three strongly magnetic metals, the net moment's fall with pressure was within 12% of the measured one in two of them, but three times too small in YFe₂, and in 29 crystals whose d ln m/d ln V was 1 or more, another meta-GGA found no magnetic order in half, and typically differed by a factor of two in the rest."}, "notes": ["The values leave out spin–orbit coupling."], "caution": "The crystal's structure or ground state is in some doubt; see the notes after the results.", "structure": {"cell": {"a": 3.404, "c": 8.638}, "sites": [["Hf", "1a", 0, 0, 0], ["Hf", "1d", 0.5, 0.5, 0.5], ["Cu", "2g", 0, 0, 0.3375], ["Au", "2h", 0.5, 0.5, 0.1804]], "relaxed_in": "r²SCAN", "starting_structure": "a calculated one from the Open Quantum Materials Database"}, "values": {"log_moment_slope_with_log_volume": 0.08, "hydrostatic_bulk_modulus_GPa": 157}, "ground_state": {"method": "r²SCAN", "program": "dft", "energy_above_hull_meV_per_atom": 66, "magnetic_order": "ferrimagnetic", "kind_of_order_is_decided_in_this_method": false}, "notes_on_the_results": {"notes": ["With 2% less and more volume (steps of 0.02 in ln V), and the shape and atoms relaxed, in the same magnetic order, the pressure changes by +3.30 and −3.00 GPa, which is a bulk modulus of 157 GPa. Each 1% of volume changes a by 0.39% and c by 0.21%.", "The integral of the spin density's size, which is 0.11 μB per atom, changes by −0.18% when squeezed and by +0.12% when stretched, so d ln m/d ln V is 0.08. The net moment changes by −0.002 and +0.001 μB per formula unit.", "The remaining notes are on the crystal's structure and ground state.", "The magnetic order is undecided, since a rougher run with opposed spins, which are slight within the atomic spheres, ended near or below parallel spins and wasn't followed up. DFT often gives a metal weak moments that the real one lacks, so this one's may not be real."]}, "run_times": {"this_property": ["r²SCAN relaxation in a fixed cell, 5 runs (6 atoms, 800 k-points, spin-polarised): from 15 s to 38 s (both of those: 3 steps) on 16 vCPUs (Intel Xeon), summing to 2.0 min."]}}